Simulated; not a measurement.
{"title": "The residual resistivity of CoSi2 (fluorite) with Al on sites of Si, 2.9 for each 100 of all its sites, which is 4% of its Si sites", "composition, at.%": {"Co": 33.3, "Si": 63.8, "Al": 2.9}, "the perfect crystal": "CoSi2 (fluorite), Fm-3m (225)", "series": ["The residual resistivity of CoSi2 (fluorite) with Al on sites of Si", "The residual resistivity of CoSi2 (fluorite) with defects, about 3 for each 100 of all the crystal's sites", "The residual resistivity of silicides with Al on sites of Si, about 3 for each 100 of all the crystal's sites"], "method": "The Kubo–Greenwood formula, summed by our own script on the levels and velocities of plane-wave PAW DFT in VASP 6.6.1, in r²SCAN, PBEsol and LDA, all on structures that PBEsol relaxed at 400 eV on 2×2×2 k-points. Each method has one self-consistent run on each cell, on 8 other inequivalent k-points, at 400 eV, with a Gaussian smearing of 0.1 eV and the PBE PAW datasets Al, Si and Co. These cells have no spin, since PBEsol, begun with parallel moments, had kept none over 0.15 μB by the end of its relaxation, though its iterations can lose weak ones. A periodic cell conducts perfectly by itself, so each one's conductivity, as a mean over directions, was summed with an added scattering rate η of 0.1 to 0.5 eV (a Lorentzian's half width), and fitted to 1/(ρ + aη) + cη. The result is the cells' mean ρ, and the extrapolation is our own. The atoms are at rest, so it leaves out phonons, as well as grain boundaries, surfaces, spin–orbit coupling and localisation beyond the cell.", "structures found by": "Three supercells of different shapes each had 69 Co and 138 Si sites. In each, 6 random Si atoms were replaced by Al. Each cell was shaken and relaxed on the learned potential PET-MAD, and PBEsol then relaxed its atoms and its cell. The disorder is frozen in, and wasn't annealed. We didn't calculate whether the crystal would hold so much, or would hold it in this form, so a real film may instead have other defects, clusters or a second phase.", "our tests": "We compared about 680 of our results with about 3 defects for each 100 sites, in PBEsol, with the dilute limit by another method and program, which they needn't match exactly. In hosts with ample carriers, about 530 defects with no spin gave a median of 0.99 times that limit, with four fifths between 0.78 and 1.22 times, and all between 0.3 and 2.5. Another 70 weak scatterers, whose limit is under 5 µΩ·cm, gave 0.8 to 2.3 times, and 34 that were run with spin 0.2 to 1.9. In semimetals and other hosts with few carriers, 46 gave 0.1 to 3.3 times. That leaves out the cases that we call unresolved and ten whose guests lay in another place, and no larger amount was compared. The functionals share these errors, so their spread is no bound on them.", "lab check": "This method narrowly passed its lab check on crystals. r²SCAN (or PBEsol, for three with moments) was off by a factor of 1.32 on average, where our limit for passing is 1.35, against the measured residual resistivities of 21 crystals with 2 to 26% of vacancies or solutes. It gave 0.6 to 1.3 times the measured value, but 3.5 times for one nitride whose perfect crystal is unstable. It put in the right order all ten pairs that differ only in amount, and whose measured values differ by over 20%. None had interstitials or exchanged atoms, and none was of NiAl, TiN, Ru, Mo, Rh or Ir.", "doubts": ["The perfect crystal should give zero, but gives 0.35 µΩ·cm in r²SCAN, 0.39 µΩ·cm in PBEsol and 0.4 µΩ·cm in LDA, as the fit can take low transitions between a crystal's own bands for scattering. This value may be too high by about as much.", "Some of these results are doubtful; see the notes after them."], "results": {"r²SCAN": {"the same for the perfect crystal, which should give zero, µΩ·cm": 0.3, "states at the Fermi level, per eV and atom": 0.35, "the perfect crystal's states there": 0.31}}, "the methods' range, as % of their mean": 3, "the resistivity over the number of defects for each 100 of all the sites, µΩ·cm": {"r²SCAN": 1.3}, "each element's rough share of the states at the Fermi level within the atoms' spheres, in r²SCAN, %": {"Co": 79, "Si": 21, "Al": 1}, "the first cell": {"vectors, Å": [[5.311, -7.995, 8.021], [-10.623, -7.988, -2.666], [7.954, -7.971, -10.662]], "atoms, Å": [["Al", 1.3, -14.63, -9.32], ["Al", 9.28, -11.97, -1.31], ["Al", 1.32, -11.98, 1.36], ["Al", 1.33, -11.98, -1.34], ["Al", -1.33, -11.99, 4.02], ["Al", 3.99, -14.63, -9.32], ["Si", 3.97, -11.97, -6.65], ["Si", 3.98, -11.96, -9.32], ["Si", 6.64, -9.31, -6.66], ["Si", 6.64, -9.31, -9.32], ["Si", -1.34, -14.63, -9.32], ["Si", 1.29, -17.32, -6.63], ["Si", 3.98, -14.63, -3.99], ["Si", 3.98, -14.64, -6.65], ["Si", 6.63, -11.97, -3.99], ["Si", 6.66, -11.96, -6.63], ["Si", -1.34, -17.3, -6.66], ["Si", -1.34, -17.3, -9.31], ["Si", 1.31, -14.63, -6.65], ["Si", 3.97, -17.3, -3.98], ["Si", 6.63, -14.64, -1.31], ["Si", 6.65, -14.64, -3.98], ["Si", 9.29, -11.98, -3.97], ["Si", 1.31, -17.3, -3.98], ["Si", 6.63, -17.31, -1.31], ["Si", 3.98, -6.64, -6.66], ["Si", 9.29, -14.64, -1.3], ["Si", 1.31, -19.96, -1.3], ["Si", 1.31, -19.97, -3.96], ["Si", 3.96, -17.3, -1.31], ["Si", -1.35, -11.96, -9.32], ["Si", 1.32, -9.31, -6.66], ["Si", -1.34, -14.64, -6.65], ["Si", 1.32, -11.97, -3.99], ["Si", 1.33, -11.97, -6.65], ["Si", 3.99, -9.29, -4.01], ["Si", 3.98, -9.31, -6.66], ["Si", -4.0, -14.63, -6.66], ["Si", -3.99, -14.63, -9.32], ["Si", -1.36, -11.95, -6.64], ["Si", 1.32, -14.64, -4.0], ["Si", 3.99, -11.97, -1.32], ["Si", 3.99, -11.98, -3.99], ["Si", 6.62, -9.31, -1.32], ["Si", 6.62, -9.29, -4.0], ["Si", -1.37, -14.66, -4.0], ["Si", 1.34, -17.28, -1.3], ["Si", 4.0, -14.67, 1.38], ["Si", 4.01, -14.66, -1.34], ["Si", 6.62, -11.97, 1.36], ["Si", 6.63, -11.98, -1.31], ["Si", -1.36, -17.3, -1.31], ["Si", -1.34, -17.31, -3.98], ["Si", 1.32, -14.64, -1.32], ["Si", 6.62, -14.66, 1.37], ["Si", -6.66, -11.97, -6.67], ["Si", 9.28, -11.98, 1.36], ["Si", -4.0, -9.3, -6.66], ["Si", -4.0, -11.97, -6.66], ["Si", -1.33, -9.32, -3.99], ["Si", -1.33, -9.32, -6.66], ["Si", 1.33, -6.65, -4.0], ["Si", -1.33, -11.98, -4.0], ["Si", 1.33, -9.31, -1.33], ["Si", 1.33, -9.31, -4.0], ["Si", 3.97, -6.64, -1.33], ["Si", 3.98, -6.65, -4.0], ["Si", -4.01, -11.98, -4.0], ["Si", -1.34, -14.65, -1.32], ["Si", 3.98, -9.31, 1.35], ["Si", 3.98, -9.31, -1.32], ["Si", -4.0, -14.64, -1.32], ["Si", -3.99, -14.64, -3.99], ["Si", -1.34, -11.98, -1.33], ["Si", 1.34, -14.67, 1.34], ["Si", 3.98, -11.98, 4.02], ["Si", 3.98, -11.98, 1.35], ["Si", 6.62, -9.32, 4.02], ["Si", 6.63, -9.32, 1.35], ["Si", -1.35, -14.65, 1.35], ["Si", 1.32, -3.99, -3.99], ["Si", -6.65, -9.32, -4.0], ["Si", -1.34, -17.31, 1.35], ["Si", -3.98, -6.67, -3.99], ["Si", -3.99, -9.32, -4.0], ["Si", -1.32, -6.65, -1.34], ["Si", -1.33, -6.66, -4.0], ["Si", 1.32, -3.99, -1.33], ["Si", -3.98, -11.99, -1.33], ["Si", -1.34, -9.3, 1.37], ["Si", -1.33, -9.32, -1.38], ["Si", 1.32, -6.66, 1.35], ["Si", 1.33, -6.66, -1.33], ["Si", -6.65, -11.98, -1.33], ["Si", -6.64, -11.98, -4.0], ["Si", -3.99, -9.33, -1.34], ["Si", -1.33, -11.99, 1.35], ["Si", 1.33, -9.31, 4.02], ["Si", 1.33, -9.32, 1.35], ["Si", 3.98, -6.65, 4.01], ["Si", 3.98, -6.65, 1.34], ["Si", -3.99, -11.98, 1.34], ["Si", -1.36, -14.67, 4.05], ["Si", -3.95, -3.97, -1.35], ["Si", 1.33, -11.99, 4.02], ["Si", 3.98, -9.32, 6.68], ["Si", 4.0, -9.3, 4.04], ["Si", -4.0, -14.65, 4.01], ["Si", -3.98, -14.65, 1.35], ["Si", -9.3, -9.32, -4.0], ["Si", -6.65, -6.66, -1.33], ["Si", -6.64, -9.33, -1.33], ["Si", -3.98, -6.66, -1.34], ["Si", -1.32, -3.99, 1.34], ["Si", -1.32, -4.0, -1.33], ["Si", -9.31, -9.34, -1.35], ["Si", -4.0, -9.31, 1.32], ["Si", 6.63, -14.63, -6.64], ["Si", -1.32, -6.66, 1.34], ["Si", 9.28, -11.97, -6.65], ["Si", 1.33, -4.0, 1.34], ["Si", 1.31, -17.3, -9.32], ["Si", 3.96, -19.96, -6.64], ["Si", 6.62, -17.29, -3.96], ["Si", -1.32, -9.32, 4.02], ["Si", 9.28, -14.64, -3.97], ["Si", 1.34, -6.66, 4.02], ["Si", 1.32, -19.96, -6.65], ["Si", -6.64, -11.99, 1.34], ["Si", 3.99, -17.31, -6.61], ["Si", 6.59, -19.94, -3.99], ["Si", 3.98, -9.31, -9.32], ["Si", 9.31, -17.28, -3.96], ["Si", 11.94, -14.64, -1.3], ["Si", 11.96, -14.64, -3.99], ["Si", 3.95, -19.96, -3.96], ["Si", -1.37, -14.65, -11.97], ["Si", 1.31, -11.96, -9.32], ["Co", -0.05, -16.01, -10.69], ["Co", 2.65, -13.22, -10.73], ["Co", 5.32, -10.63, -10.65], ["Co", -0.01, -18.64, -7.98], ["Co", 2.64, -16.04, -7.92], ["Co", 5.35, -13.26, -7.95], ["Co", 7.96, -10.64, -7.99], ["Co", 2.64, -18.63, -5.3], ["Co", 5.31, -15.97, -5.3], ["Co", 7.96, -13.31, -5.31], ["Co", 5.28, -18.63, -2.63], ["Co", 7.96, -15.97, -2.63], ["Co", 10.65, -13.34, -2.68], ["Co", -2.67, -13.3, -10.65], ["Co", -2.67, -15.96, -7.99], ["Co", -0.05, -13.26, -7.94], ["Co", 2.65, -10.64, -7.99], ["Co", 5.31, -7.98, -7.99], ["Co", -0.02, -15.97, -5.32], ["Co", 2.65, -13.3, -5.32], ["Co", 5.31, -10.64, -5.33], ["Co", 0.02, -18.59, -2.6], ["Co", 2.65, -15.97, -2.66], ["Co", 5.32, -13.31, -2.66], ["Co", 7.92, -10.61, -2.69], ["Co", 5.31, -15.98, 0.02], ["Co", 7.92, -13.34, 0.06], ["Co", -5.32, -13.3, -7.99], ["Co", -2.67, -10.63, -7.99], ["Co", -2.68, -13.31, -5.33], ["Co", 0.0, -10.64, -5.32], ["Co", 2.65, -7.98, -5.33], ["Co", -2.68, -15.97, -2.65], ["Co", -0.05, -13.35, -2.7], ["Co", 2.7, -10.6, -2.7], ["Co", 5.3, -7.97, -2.66], ["Co", -0.01, -15.97, 0.02], ["Co", 2.73, -13.38, 0.01], ["Co", 5.31, -10.63, 0.02], ["Co", 5.31, -13.31, 2.7], ["Co", 7.95, -10.65, 2.69], ["Co", -5.33, -10.64, -5.34], ["Co", -2.65, -8.0, -5.32], ["Co", -5.32, -13.31, -2.66], ["Co", -2.67, -10.66, -2.68], ["Co", 0.01, -7.98, -2.68], ["Co", 2.65, -5.32, -2.67], ["Co", -2.67, -13.32, 0.01], ["Co", -0.07, -10.58, 0.01], ["Co", 2.65, -7.98, 0.01], ["Co", -2.68, -15.99, 2.69], ["Co", -0.01, -13.41, 2.69], ["Co", 2.69, -10.6, 2.72], ["Co", 5.31, -7.98, 2.68], ["Co", 5.31, -10.65, 5.36], ["Co", -7.97, -10.66, -2.67], ["Co", -5.32, -8.0, -2.66], ["Co", -2.64, -5.32, -2.67], ["Co", -5.31, -10.66, -0.01], ["Co", -2.62, -8.02, -0.04], ["Co", 0.01, -5.33, 0.0], ["Co", -5.31, -13.31, 2.67], ["Co", -2.7, -10.62, 2.65], ["Co", 0.0, -7.98, 2.69], ["Co", 2.65, -5.33, 2.68], ["Co", -2.71, -13.35, 5.39], ["Co", 0.03, -10.61, 5.39], ["Co", 2.66, -7.98, 5.35], ["Co", 0.0, -0.01, 0.0]]}, "notes_on_the_results": {"doubts": ["In r²SCAN, PBEsol and LDA a higher range of η moves the value by over 20%."]}, "run_times": ["relaxations with the learned potential PET-MAD, and not DFT, 4 runs (207 atoms): 38 to 48 s each on 4 vCPUs (AMD EPYC).", "PBEsol test for moments, in VASP, 4 runs (207 atoms): 1,135 to 2,095 s each on 32 vCPUs (AMD EPYC).", "PBEsol relaxation, in VASP, 4 runs (207 atoms): 724 to 941 s each on 32 vCPUs (AMD EPYC, Intel Xeon).", "r²SCAN single point with optical matrix elements, in VASP, 6 runs (207 atoms): 1,661 to 5,897 s each on 32 vCPUs (AMD EPYC, Intel Xeon).", "PBEsol single point with optical matrix elements, in VASP, 6 runs (207 atoms): 1,045 to 1,978 s each on 32 vCPUs (AMD EPYC, Intel Xeon).", "LDA single point with optical matrix elements, in VASP, 6 runs (207 atoms): 1,158 to 2,860 s each on 32 vCPUs (AMD EPYC, Intel Xeon)."]}